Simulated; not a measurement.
{"formula": "AgGeSbO5", "space_group": "C2/c", "property": "refractive index and optical absorption", "method": {"name": "r²SCAN by independent particles, moved to HSE06's gap, without excitons, local fields, phonons or spin–orbit coupling", "program": "dft", "known_error": "In our tests on 54 crystals with direct gaps over 1.2 eV, it missed the refractive index measured below the gap by 3% on average, while Abbe numbers were about a quarter too high, and absorption near the edge was often only half the measured."}, "notes": ["The onsets share the error of HSE06's gap. In our tests on 80 compounds of Cu or Ag, HSE06 missed the measured gap by 0.35 eV on average, and was usually too narrow.", "The remaining notes are on the crystal's structure and ground state.", "r²SCAN puts Cu's and Ag's filled d levels too high, so such a compound's gap is typically 0.8 to 1.5 eV too narrow, and can close."], "caution": "Some of these results are doubtful; see the notes after them.", "structure": {"cell": {"a": 6.84, "b": 8.999, "c": 7.301, "beta": 115.1}, "sites": [["Ag", "4e", 0, 0.3361, 0.25], ["Ge", "4e", 0, 0.6876, 0.25], ["Sb", "4a", 0, 0, 0], ["O", "4e", 0, 0.0754, 0.25], ["O", "8f", 0.1061, 0.2003, 0.6164], ["O", "8f", 0.1964, 0.4319, 0.9195]], "relaxed_in": "r²SCAN", "starting_structure": "a calculated one from the Alexandria database"}, "values": {"refractive_index_at_long_wavelengths": 1.91, "electronic_permittivity": 3.64, "refractive_index_at_589_nm": 1.96, "refractive_index_at_589_nm_by_polarisation": {"at 7° from c": 1.93, "along b": 1.97, "nearly perpendicular to the bc plane": 1.97}, "birefringence_at_long_wavelengths": 0.028, "birefringence_at_589_nm": 0.037, "abbe_number": null, "onset_of_direct_absorption_at_1_per_μm_eV": 2.97, "onset_above_band_gap_eV": 0.87, "onset_of_direct_absorption_at_10_per_μm_eV": 4.97, "direct_absorption_at_589_nm_per_μm": 0, "efficiency_of_an_ideal_solar_cell_0.5_μm_thick_by_direct_absorption_percent": 7.1}, "ground_state": {"method": "r²SCAN", "program": "dft", "energy_above_hull_meV_per_atom": 17, "magnetic_order": "none"}, "notes_on_the_results": {"notes": ["Every transition is moved up by 1.23 eV, which makes the least direct gap 2.18 eV, as in HSE06. The band gap in HSE06 is 2.11 eV, and without phonons nothing is absorbed between the two.", "The transition across r²SCAN's least direct gap, at Γ, is forbidden or nearly so: its Kane energy 2|p|²/m is under 0.01 eV. The first transition at that point whose mean Kane energy is 1 eV or more lies 2.36 eV higher.", "Direct absorption that is under 1 per μm, but can still matter in a thick piece, begins at the least direct gap of 2.18 eV.", "Some polarisation reaches 1 per μm at 2.53 eV, and at 3.36 eV all of them do, a spread of 0.83 eV. The first polarisation lies at 12° from a and the last at 11° from c, 89° apart.", "Up to 9 eV, the mean ε₂, smoothed, has a peak of 1.9 at 6.9 eV.", "The mean index rises by 0.0392 from 656 to 486 nm, for an Abbe number of 24.4, which doesn't count, since the crystal absorbs at or near those wavelengths.", "Sunlight (AM1.5G) offers 12.4 mA/cm² above the band gap of 2.11 eV, of which a film 500 nm thick on a mirror, with no reflection at its front, absorbs 4.3 by direct transitions. With only the radiative loss of a perfect absorber with that gap, a film's efficiency would be 7.1%. That is as uncertain as the absorption near the edge.", "The shift exceeds the gap that it corrects, so the strength of the absorption near the edge is uncertain. If p, d or f levels of Sb form a band edge, spin–orbit coupling mixes them, which can brighten a weak or forbidden transition, though not one that parity forbids, and can shrink the spread between polarisations.", "Spin–orbit coupling, which is left out, narrows the least direct gap by 0.06 eV, and may move the onsets by as much."]}, "run_times": {"this_property": ["HSE06 single point with band energies (16 atoms, 84 k-points, bands at 5 k-points): 45 s on 16 vCPUs (AMD EPYC).", "r²SCAN single point with independent-particle optics, 2 runs (16 atoms, 160 k-points): 37 s (1 k-point for the optics, 21 empty bands) and 22 min (46 empty bands) on 4 vCPUs (AMD EPYC).", "Together these used 1.7 vCPU-hours."]}}